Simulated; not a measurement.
{"material": "amorphous Ti₀.₈Zr₀.₂O₁.₂₂N₀.₅₂ on 4H-SiC", "family": "amorphous insulators on GaN and silicon carbide", "design": {"channel": "4H-SiC", "host": "Ti", "guest": "Zr", "share": 0.2, "nitrogen": 0.3}, "what": "one cell of amorphous Ti₀.₈Zr₀.₂O₁.₂₂N₀.₅₂", "formula": "Ti31Zr8N20O48", "method": "Quenched from the melt with the learned potential PET-MAD, which also gave the vibrations, and relaxed with its cell in r²SCAN (our DFT code). The gap with vibrations is from one snapshot, so its difference from the gap at rest is noisy. A gap is at Γ. It passes over one filled level for every 20 anions, and up to as many empty ones that are spread over fewer than ten atoms. The optical permittivity is from r²SCAN in VASP.", "check_against_measurements": {"summary": "Barriers for holes were compared with 18 photoemission values from three groups, mostly of simple oxides on GaN. A change of insulator within one group's values was 0.63 eV off, against 1.03 eV for predicting no change, but among the metal oxides alone it was hardly better than predicting no change. Barriers for electrons failed the same check (1.6 eV off, no better than no change), and oxynitrides, the interface's own dipole and the other properties are unchecked.", "properties": {"barrier for holes": {"bar": "missed, with an error in a change of 0.63 eV, where 0.5 was allowed and predicting no change gives 1.03", "least_change_taken_as_resolved": "0.65 eV"}}, "failed": {"barrier for electrons": "an error in a change of 1.63 eV, against a bar of 0.50 and 1.60 for predicting no change"}}, "known_limit": "Against 12 measured cases on GaN and SiC, ten of this method's conduction edges were within about 0.8 eV, as often high as low. MgO's was about 3 eV too low, and that of an oxide of Al and Ti 1.5 eV too high. So a change in the barrier for electrons between insulators was no better than predicting none.", "caveats": ["By our own rule, a cell is partly crystallised if its cations' strongest Bragg peak is over half a perfect crystal's. Glassy ones have 0.15 to 0.4 of it, and some lie between.", "The hybrid's gaps of these glasses can miss those of real films by about 2 eV either way. Silica's is 9.9 eV against a measured 8.9 (Afanas'ev and Stesmans, 2000), and MgO's barriers on GaN are 2.3 eV for holes and 0.1 for electrons, against a measured 1.2 and 2.8 (Supardan and colleagues, 2019)."], "quench_ps": 14.1, "partly_crystallised": false, "gap_ev": {"r2scan": 2.564, "hse06": 3.504, "dielectric_dependent_pbe0": 3.609, "dielectric_dependent_pbe0_with_vibrations": 3.576}, "cations": {"Ti": {"anions_around": 5.387, "median_bond_angstrom": 1.953}, "Zr": {"anions_around": 6.125, "median_bond_angstrom": 2.129}}, "largest_force_left_ev_angstrom": 0.013, "structure_from_learned_potential": {"lattice_angstrom": [[11.152, 0.0, 0.0], [0.0, 11.152, 0.0], [0.0, 0.0, 11.152]], "sites_fractional": [["Ti", 0.52, 0.8257, 0.9233], ["O", 0.9182, 0.2283, 0.4361], ["O", 0.7014, 0.5082, 0.3816], ["Ti", 0.2513, 0.8306, 0.3076], ["Zr", 0.9305, 0.3731, 0.0502], ["O", 0.1002, 0.8933, 0.3489], ["N", 0.2214, 0.5597, 0.6389], ["Zr", 0.5198, 0.1011, 0.8506], ["O", 0.7301, 0.7681, 0.4008], ["O", 0.992, 0.0436, 0.2036], ["O", 0.3542, 0.9093, 0.4088], ["O", 0.8962, 0.5372, 0.9931], ["O", 0.0473, 0.7069, 0.5278], ["N", 0.2587, 0.631, 0.9024], ["Ti", 0.0143, 0.8594, 0.2006], ["Ti", 0.5463, 0.6807, 0.1759], ["Zr", 0.7243, 0.9339, 0.534], ["O", 0.2284, 0.0401, 0.1526], ["Ti", 0.7944, 0.7374, 0.2503], ["Ti", 0.7224, 0.2077, 0.0068], ["O", 0.3864, 0.041, 0.7082], ["Ti", 0.2029, 0.6947, 0.7481], ["Ti", 0.0413, 0.2163, 0.8601], ["Zr", 0.9517, 0.1185, 0.5729], ["O", 0.4902, 0.502, 0.7227], ["O", 0.7271, 0.3652, 0.7134], ["O", 0.4678, 0.0343, 0.231], ["Ti", 0.9168, 0.6742, 0.6763], ["N", 0.1463, 0.7775, 0.142], ["O", 0.0554, 0.5029, 0.3567], ["N", 0.2695, 0.8403, 0.6859], ["N", 0.5059, 0.2875, 0.1969], ["Ti", 0.1075, 0.6138, 0.2193], ["Ti", 0.2085, 0.0064, 0.675], ["O", 0.6894, 0.811, 0.9596], ["Zr", 0.2129, 0.456, 0.9926], ["O", 0.5014, 0.7209, 0.3415], ["N", 0.948, 0.2803, 0.2187], ["N", 0.9543, 0.2508, 0.7054], ["Ti", 0.112, 0.1603, 0.1746], ["Ti", 0.7797, 0.2126, 0.7533], ["O", 0.2715, 0.5834, 0.14], ["Ti", 0.9938, 0.864, 0.4866], ["Ti", 0.4203, 0.286, 0.0521], ["Ti", 0.0274, 0.3322, 0.357], ["Zr", 0.8456, 0.1376, 0.2838], ["O", 0.2445, 0.1215, 0.5494], ["Ti", 0.6983, 0.9359, 0.0851], ["N", 0.4755, 0.685, 0.0215], ["N", 0.2316, 0.6685, 0.3627], ["Ti", 0.2518, 0.2682, 0.4656], ["Ti", 0.6286, 0.6304, 0.4569], ["Ti", 0.542, 0.1694, 0.3076], ["O", 0.5571, 0.928, 0.7871], ["Ti", 0.5037, 0.8997, 0.3418], ["O", 0.0689, 0.2221, 0.0276], ["N", 0.7038, 0.6208, 0.1604], ["O", 0.568, 0.2532, 0.9547], ["O", 0.5449, 0.9764, 0.0116], ["O", 0.4362, 0.2021, 0.4321], ["N", 0.1072, 0.375, 0.8469], ["N", 0.6247, 0.5307, 0.9001], ["N", 0.0631, 0.9656, 0.5867], ["N", 0.473, 0.559, 0.4916], ["N", 0.737, 0.0923, 0.1325], ["O", 0.7493, 0.3582, 0.098], ["N", 0.163, 0.2388, 0.3222], ["O", 0.3489, 0.878, 0.965], ["O", 0.0402, 0.7146, 0.7715], ["Ti", 0.3709, 0.995, 0.0891], ["N", 0.8659, 0.2493, 0.9179], ["O", 0.2901, 0.4432, 0.4275], ["Zr", 0.6474, 0.4131, 0.2373], ["O", 0.3805, 0.1312, 0.9839], ["O", 0.8568, 0.8158, 0.5962], ["O", 0.4668, 0.7296, 0.7883], ["O", 0.6829, 0.6171, 0.6047], ["O", 0.1337, 0.0875, 0.797], ["O", 0.9582, 0.5162, 0.6327], ["O", 0.2662, 0.3146, 0.0971], ["O", 0.0759, 0.4824, 0.1155], ["O", 0.5466, 0.8593, 0.5509], ["O", 0.8744, 0.9851, 0.4223], ["O", 0.7054, 0.1007, 0.8705], ["O", 0.1101, 0.3382, 0.5333], ["Ti", 0.6678, 0.5118, 0.7347], ["Ti", 0.1414, 0.5808, 0.4827], ["O", 0.6211, 0.0141, 0.3952], ["N", 0.9597, 0.7109, 0.2684], ["O", 0.3967, 0.4291, 0.955], ["N", 0.3496, 0.3133, 0.6256], ["Ti", 0.4426, 0.8633, 0.6804], ["O", 0.5634, 0.1881, 0.696], ["Ti", 0.2931, 0.7213, 0.0425], ["Ti", 0.4296, 0.1761, 0.6018], ["Zr", 0.7557, 0.6328, 0.9679], ["Ti", 0.384, 0.5636, 0.3562], ["N", 0.7877, 0.0801, 0.6349], ["O", 0.8478, 0.8572, 0.1346], ["O", 0.375, 0.8337, 0.1894], ["O", 0.6923, 0.249, 0.3295], ["Ti", 0.0517, 0.3946, 0.6825], ["O", 0.8035, 0.6313, 0.7861], ["O", 0.4929, 0.5248, 0.2299], ["Ti", 0.3708, 0.4767, 0.6027], ["Ti", 0.4628, 0.5669, 0.8818], ["O", 0.6243, 0.8463, 0.2029]]}, "structure_after_r2scan": {"lattice_angstrom": [[11.169, -0.046, 0.205], [-0.046, 10.8, -0.071], [0.205, -0.071, 11.474]], "sites_fractional": [["Ti", 0.5211, 0.8267, 0.9266], ["O", 0.9071, 0.2337, 0.4276], ["O", 0.7116, 0.5564, 0.3553], ["Ti", 0.2488, 0.8411, 0.3063], ["Zr", 0.9288, 0.374, 0.0491], ["O", 0.0919, 0.8927, 0.3463], ["N", 0.2097, 0.5539, 0.6402], ["Zr", 0.5188, 0.1115, 0.8512], ["O", 0.7288, 0.7875, 0.3986], ["O", 0.9976, 0.0438, 0.1945], ["O", 0.3525, 0.9138, 0.4059], ["O", 0.8972, 0.5358, 0.9771], ["O", 0.0404, 0.704, 0.5261], ["N", 0.2516, 0.6246, 0.9045], ["Ti", 0.0078, 0.8562, 0.2032], ["Ti", 0.5391, 0.6802, 0.1702], ["Zr", 0.7252, 0.9398, 0.5327], ["O", 0.2336, 0.043, 0.1581], ["Ti", 0.7893, 0.7092, 0.2633], ["Ti", 0.7257, 0.2018, 0.0048], ["O", 0.3841, 0.031, 0.6971], ["Ti", 0.1917, 0.687, 0.7572], ["Ti", 0.0512, 0.2167, 0.8569], ["Zr", 0.9599, 0.133, 0.5628], ["O", 0.4861, 0.498, 0.7214], ["O", 0.7349, 0.3588, 0.7205], ["O", 0.4706, 0.0422, 0.2313], ["Ti", 0.9133, 0.6735, 0.6733], ["N", 0.1419, 0.7781, 0.1417], ["O", 0.0637, 0.5032, 0.3582], ["N", 0.2691, 0.8277, 0.6921], ["N", 0.5089, 0.293, 0.2015], ["Ti", 0.1086, 0.6107, 0.2194], ["Ti", 0.2076, 0.9976, 0.6738], ["O", 0.6928, 0.8123, 0.9565], ["Zr", 0.2068, 0.4378, 0.9973], ["O", 0.4971, 0.7231, 0.3411], ["N", 0.959, 0.2832, 0.2163], ["N", 0.9696, 0.2457, 0.7104], ["Ti", 0.1258, 0.1758, 0.1698], ["Ti", 0.799, 0.21, 0.7581], ["O", 0.2669, 0.5777, 0.1359], ["Ti", 0.9913, 0.8661, 0.4868], ["Ti", 0.4241, 0.2873, 0.0625], ["Ti", 0.0275, 0.3318, 0.3563], ["Zr", 0.8528, 0.1353, 0.2759], ["O", 0.2496, 0.1148, 0.5457], ["Ti", 0.7033, 0.9261, 0.0887], ["N", 0.4707, 0.6815, 0.02], ["N", 0.2368, 0.6751, 0.3633], ["Ti", 0.2513, 0.2619, 0.4624], ["Ti", 0.6247, 0.6533, 0.4701], ["Ti", 0.5425, 0.179, 0.3123], ["O", 0.5511, 0.9327, 0.793], ["Ti", 0.5017, 0.9072, 0.3321], ["O", 0.085, 0.2509, 0.0216], ["N", 0.6928, 0.6146, 0.1432], ["O", 0.5707, 0.2548, 0.9657], ["O", 0.5465, 0.9758, 0.0172], ["O", 0.4354, 0.2166, 0.4378], ["N", 0.1213, 0.377, 0.8371], ["N", 0.6202, 0.5233, 0.8932], ["N", 0.0625, 0.9701, 0.5838], ["N", 0.4786, 0.5587, 0.4944], ["N", 0.7442, 0.0889, 0.1283], ["O", 0.7508, 0.3557, 0.0978], ["N", 0.1642, 0.2337, 0.3236], ["O", 0.3489, 0.8778, 0.9691], ["O", 0.0301, 0.7214, 0.7689], ["Ti", 0.3751, 0.9938, 0.0902], ["N", 0.8771, 0.2407, 0.9224], ["O", 0.288, 0.4491, 0.438], ["Zr", 0.6513, 0.4246, 0.2345], ["O", 0.3807, 0.1337, 0.9858], ["O", 0.8514, 0.8175, 0.5943], ["O", 0.4688, 0.7254, 0.7946], ["O", 0.6974, 0.5943, 0.5911], ["O", 0.1438, 0.0805, 0.7999], ["O", 0.9603, 0.5095, 0.6421], ["O", 0.2675, 0.3061, 0.117], ["O", 0.067, 0.4902, 0.1119], ["O", 0.5608, 0.8291, 0.5676], ["O", 0.8764, 0.9902, 0.4221], ["O", 0.7037, 0.1055, 0.8645], ["O", 0.101, 0.3216, 0.5276], ["Ti", 0.6648, 0.5057, 0.7294], ["Ti", 0.1476, 0.5848, 0.4787], ["O", 0.6071, 0.0165, 0.4067], ["N", 0.9551, 0.6977, 0.2698], ["O", 0.3906, 0.4201, 0.9593], ["N", 0.3301, 0.3141, 0.6294], ["Ti", 0.4454, 0.8544, 0.6881], ["O", 0.5407, 0.2039, 0.7036], ["Ti", 0.288, 0.7165, 0.0404], ["Ti", 0.4206, 0.1777, 0.6026], ["Zr", 0.7535, 0.6284, 0.9603], ["Ti", 0.3915, 0.5714, 0.3635], ["N", 0.7938, 0.0889, 0.6319], ["O", 0.8406, 0.8444, 0.1468], ["O", 0.3731, 0.8338, 0.1882], ["O", 0.694, 0.2576, 0.3229], ["Ti", 0.0702, 0.3985, 0.6801], ["O", 0.7919, 0.6334, 0.7789], ["O", 0.4869, 0.5237, 0.2321], ["Ti", 0.3657, 0.4776, 0.6058], ["Ti", 0.461, 0.5594, 0.8808], ["O", 0.6154, 0.845, 0.2029]]}, "run_times": ["r²SCAN and HSE06 on the channel's crystal in our DFT code (8 atoms): 8 s on 16 vCPUs (Intel Xeon).", "melt, quench and vibrations of the glass with PET-MAD, 6 runs (107 atoms): 1,417 to 2,162 s each on 4 vCPUs (AMD EPYC).", "r²SCAN relaxation of the glass in our DFT code, 6 runs (107 atoms): 285 to 845 s each on 16 vCPUs (Intel Xeon).", "levels of the glass in our DFT code, once with HSE06 and twice with dielectric-dependent PBE0, 6 runs (107 atoms): 449 to 634 s each on 16 vCPUs (Intel Xeon).", "melt and quench of the insulator on the channel with PET-MAD, 10 runs (277 atoms): 744 to 2,026 s each on 16 vCPUs (AMD EPYC).", "r²SCAN relaxation of the stack in our DFT code, 10 runs (373 atoms): 238 to 702 s each on 16 vCPUs (Intel Xeon)."]}